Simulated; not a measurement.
{"film": "Mo", "face": "Mo(110)", "precursor": "Mo(PhEt)2", "co_reactants": ["H2O2"], "abbreviations": {"PhEt": "ethylbenzene, C8H10"}, "about": "A calculated cycle of thermal atomic layer deposition (ALD), in growth on one face of the film itself, so it says nothing of nucleation on another material. Its values are calculated, and use a measurement only where they say so. The precursor and the process may never have been tried, and volatility wasn't calculated. * marks an adsorbed species, (g) a gas and (s) a solid. Formulas show which atoms are joined, and no multiple bonds.", "caveat": "In rev-vdW-DF2's tests of this slab with Cl, CO and an adatom, a finer k-mesh than the energies' moved an energy of adsorption by up to 0.03 eV (1.5%), a wider cell (where the site was the same) by 0.02 eV (0.8%), and more held layers by 0.02 eV (0.9%), where the percentages are of those energies' mean size. ", "series": ["Thermal ALD on Mo(110) with H2O2, in which the metal's precursor changes", "Thermal ALD on Mo(110) from Mo(PhEt)2, in which the co-reactant changes", "Thermal ALD from Mo(PhEt)2 and H2O2, in which the film or its face changes"], "conditions": "Mo(PhEt)2 at 10 Pa for 2 s, then H2O2 at 100 Pa for 10 s, each followed by 5 s in vacuum.", "method": {"slab": "The slab was cut from the crystal at rev-vdW-DF2's lattice (a = 3.149 Å), and is 6.7 Å thick, with its lowest 50% of atoms held.", "dft": "Plane-wave PAW DFT in our DFT code. Each adsorbed fragment and each step was calculated alone on a slab about 11 to 14 Å wide. Learned potentials proposed poses and paths, and rev-vdW-DF2 gave the structures and the adsorbates' harmonic vibrations. r²SCAN+rVV10, optB88-vdW and RPBE are single points on those. optB88-vdW is close kin to rev-vdW-DF2, so their agreement shows little. RPBE has no dispersion, and can leave a molecule unbound on those structures, which acts as a false barrier to its landing, so its kinetics means little for bulky precursors.", "network": "The steps were listed by rule: the loss of each ligand, the scissions of small fragments, chosen transfers of H and of ligands, and the ways to volatile products. A step outside that list may be faster. A metal complex or silane that any of our cycles doses is taken only in the pose in which it lands, even where a step makes it on the face. Some have a form that is lower by 0.2 to about 2 eV, so such a step can be far too slow. A larger ligand breaks down only by the one or two routes that a rough search with the learned potential PET-MAD found easiest, and takes H in one order. That choice matters: for one Ru precursor, adding other cycles' carbon fragments cut the growth 7 to 600 times, and the precursor's own deposition thousands of times.", "rates": "Harmonic transition-state theory, on the adsorbates' own modes less a saddle's lowest, with those under 50 cm⁻¹ raised to that, and ideal gases with their full entropy. There's no tunnelling, and equivalent paths count once. Diffusion and a molecule's landing in its adsorbed state are assumed to have no barrier. An atom joins or leaves a solid, with no barrier, as a bare adatom. On a flat face a lone one usually lies well above the solid, so the last ligand may leave more easily at a real step or island. A metal atom can also do so with one of the face's O, as at a kink, and in a further run with one halogen. Either can give etching, which may or may not be real. Where DFT's layers of a compound film's own elements, or of Al or Zn, gather into islands, atoms also pass straight between those and the solids, which can speed etching as well as growth, though a step's values are a lone adatom's. Other atoms first have to leave theirs.", "simulation": "Our own mean-field rate equations, with 15 sites a nm² and nothing fitted to measurements, ran from the clean face for up to 100 cycles. Residues can go on building up for thousands, so even a growth that isn't marked as still changing may later fall, or stop. By-products never return, one with a metal, Si or B but no C or H leaves no faster than its vapour pressure in that functional allows (where it isn't also a reactant, and the calculated solids and 100 Pa of O2 can make it up; RPBE's is often many powers of ten above the others', and can give false etching), and the face keeps its structure. In a cycle, residues stay on top and block the face, and a solid that their chemical potentials favour is only noted. The precursor was also run by itself, on the steps that all its cycles on this face share, and once more with its metal's carbides, nitrides, oxides and phosphides free to grow and one atomic layer of the film within reach. Any carbon of its own can also become graphite, with no barrier, in a third such run, and in no other. In those three its own O, and its N except on a nitride, are crowded as its other fragments are. No other solid has a surface of its own, so the model can miss the growth of an oxide that ends a real window. The cycles ended sooner only where they repeated exactly, or were very slow to integrate. Any others are marked as still changing if their deposit varied by over 5% plus 0.005 atoms a nm² in the last 30, unless they swing. A swing's mean can depend on the time steps. Bare foreign adatoms that are under 1e-20 a site name no solid, unless the face also holds islands of them, or bare carbon chains.", "crowding": "A fragment's binding weakens as in DFT's layers of it, or of one with the same two or more atoms other than H, and steeply beyond the densest, which a small cell can make too sharp for a large ligand. Any other, and NH3, is raised by the layer's spreading pressure times its van der Waals footprint, and if it's volatile by at most its binding. Any attraction in DFT's layers is left out, unless single atoms gather into islands. A gas with a calculated vapour pressure counts as volatile above 1e-4 Pa, a sharp switch that can itself start or stop the growth. Only this cycle's own layers lend their curves, so another cycle on this face may crowd the same fragment differently. A molecule that may lie on top of the layer takes almost no room, so one that evaporates slowly can pile up past a layer. A metal complex's saddle is raised as its reactants are, and any other by the mean of its two sides. There are no hydrogen bonds between unlike species, so NH3 and H2O are hindered too much. In 5678 of our rev-vdW-DF2 calculations of a fragment or a saddle in a layer of another, made after this rule was chosen, the mean rise was 0.52 eV, and 0.80 eV by this rule, whose mean error was 0.50 eV (77% of the rises' mean size). 40% of those layers were of O, CO, Cl or F, and 75% on pure metals. A full layer can jam, since a step's products need their whole size in it, which can give a false lack of growth. Growth can be very sensitive to those sizes: making one residue 7% smaller cut one cycle's a hundredfold, and giving fragments that differ only in H their own sizes, in place of one, moved some onsets by over 200 K, in several functionals alike. The model also assumes that H crowds only H, that bare metal atoms crowd only each other, that a co-reactant's own O, N, halogen, Si, B, Al or Zn species crowd only each other (but for O beside a halide or oxide precursor), and that all the rest crowd each other. In DFT's layers those groups do crowd each other. The assumption stands in for a real layer's defects and for reactions on top of it, so the groups' amounts can add up to more than a real face holds. One further run has a single group. Where a layer was calculated in two cells, and its lone fragment binds more strongly in the wider one than in the narrower, that gain is left out, as is any smaller repulsion."}, "checks_against_measurements": ["This model missed our pass mark against published processes (70% of each outcome right, and temperatures within 50 K, better than guessing their median and 75% in order). So did an earlier version, whose cases guided its changes. It ran at its own doses, on flat faces, and is fitted to no case, but wasn't built blind to any. Growth counted, self-limited or not, at any temperature that the paper tried, unless one foreign solid stayed favoured. The figures are rev-vdW-DF2's. Its new cases are too few for a pass. Of 6 processes that grew the metal, it grew it in 3, but all of those are just old cases with one more dose. In 6 that grew an oxide or a nitride, it grew no metal, but nothing else either. For 7 precursors, its temperatures of decomposition were a mean 219 K from the published ones (42% of the absolute temperature; +162 K with its sign), or 120 K (23%; +40 K) if their carbon can become graphite, against 85 K for guessing their median. Many of the published ones are only upper bounds, and one is disputed. On the old cases, which are no test of the changes, it grew the metal in 19 of the 24 that did (RPBE in 4, and rev-vdW-DF2 in 2 if every adsorbate crowds every other), and wrongly in 3 of the 11 that didn't. It was off by 78 K (16%; +58 K) in 18 lowest reported temperatures of growth, against 47 K for guessing, and by 267 K (50%; +255 K) in 8 of decomposition, or 126 K (24%; +37 K) with graphite, against 86 K. Temperatures outside 50 to 650 °C count as those ends, and without graphite 9 of the 15 precursors didn't decompose below 650 °C. Most of the processes that grew the metal burn the ligands of Ru, Rh or Ir, and none confirms the model's growth from a chloride, or of a silicide or an aluminide.", "Against the tabulated enthalpies of 26 whole reactions of 12 precursors (halides, carbonyls and RuO₄), for each molecule of precursor, the mean absolute error was 1.57 eV (47% of the mean size) in rev-vdW-DF2, 1.59 (47%) in r²SCAN+rVV10, 1.94 (57%) in optB88-vdW and 1.76 (52%) in RPBE. Every one was too far uphill in every method, so the methods' spread doesn't show this error. VASP repeated three of them in all but RPBE, and was a further 0.05 to 0.36 eV uphill (2% to 13% of the error). In rev-vdW-DF2, 93 differences between them of over 0.3 eV (5.1 on average) were 15% off, and 95% had the right sign. So rev-vdW-DF2 missed our pass mark (0.5 eV and 15%). For 3 that burn two precursors' ligands, the mean absolute error was 5.53 eV (8.9% of the mean size) in rev-vdW-DF2, 4.46 (7.1%) in r²SCAN+rVV10, 5.67 (9.1%) in optB88-vdW and 4.88 (7.8%) in RPBE. So rev-vdW-DF2 missed our pass mark (the same).", "Against 15 barriers of small molecules on Ru, Rh, Ir and NiAl, derived from measurements (three are those of functionals that match molecular beams, one of them RPBE), the mean absolute error was 0.41 eV (46% of the mean size) in rev-vdW-DF2, 0.50 (55%) in r²SCAN+rVV10, 0.35 (39%) in optB88-vdW and 0.16 (18%) in RPBE. On average rev-vdW-DF2 put the 7 from the gas 0.56 eV (77%) too low, the 5 splittings on the surface 0.29 eV (31%) too low and the 3 recombinations 0.28 eV (22%) too high. In rev-vdW-DF2, 29 differences between them of over 0.2 eV (0.87 on average) were 58% off, and 86% had the right sign. So rev-vdW-DF2 missed our pass mark (0.2 eV and 25%, with differences under 50% off and 85% right in sign). RPBE met it. Trends between faces are barely tested. No measured case had a halogen, a precursor or a large ligand, or was on Mo or a silicide.", "Against 9 binding energies of H, O and small molecules on Ru, Rh and Ir, derived from measurements, the mean absolute error was 0.33 eV (29% of the mean size) in rev-vdW-DF2, 0.49 (43%) in r²SCAN+rVV10, 0.33 (29%) in optB88-vdW and 0.29 (25%) in RPBE. In rev-vdW-DF2, all of them were too strong. RPBE's error is mostly that of NH₃ and two alkanes, which it binds too weakly or not at all. In rev-vdW-DF2, 7 differences between them of over 0.2 eV (0.61 on average) were 25% off, and 100% had the right sign. So rev-vdW-DF2 missed our pass mark (0.2 eV and 25%, with differences under 50% off and 85% right in sign). Trends between faces are barely tested. No measured case had a halogen, a precursor or a large ligand, or was on Mo or a compound."], "this_network": {"fragments": 88, "steps": {"with a saddle": 143, "with no saddle on their lowest proposed path": 1, "with an estimated top": 6, "dropped, since a fragment of theirs falls apart by itself": 3}, "layers": 11}, "how_steps_are_given": "Each functional's list is the reaction energy and the barrier (electronic, in eV), and log10 of the rate constant per second at 200, 300 and 400 °C. All are for the bare face, and count from reactants that lie apart, so crowding changes them. A rate is the constant times each reactant's coverage, and a landing's is for one site at its dose's pressure. The bonds and the prefactor are rev-vdW-DF2's, and the prefactor goes with the electronic barrier at 300 °C. The lists of fastest steps rank only scissions, chosen transfers and desorption, and not additions or most other reverse steps, which may be faster.", "cycle": {"simulation": "rev-vdW-DF2's at 400 °C", "outcome": "self-limited growth", "its last cycle's balance for each Mo atom, to two figures, without traces but with side reactions, which an endless supply of gas can make huge": "Mo(PhEt)2(g) + 390 H2O2(g) → Mo(s) + 0.16 PhEt(g) + 0.078 cyclo[C(CHCH2)CHCHCHCHCH](g) + 13 CO2(g) + 0.74 CO(g) + 330 H2(g) + 340 O2(g) + 70 H2O(g)", "route": "One closed route along that cycle's net flows, for one unit of Mo. Others run beside it, so its net reaction needn't be the balance.", "net": {"reaction": "Mo(PhEt)2(g) + 16 H2O2(g) → Mo(s) + 16 CO2(g) + 26 H2(g)", "electronic energy, and free energy at 200, 300 and 400 °C with each gas at 1 bar, in eV": {"rev-vdW-DF2": [-39.66, -58.71, -61.66, -64.64], "r²SCAN+rVV10": [-39.38, -58.43, -61.37, -64.35], "optB88-vdW": [-40.64, -59.69, -62.64, -65.62], "RPBE": [-42.37, -61.42, -64.36, -67.34]}, "agreement": "The functionals agree on the sign at 300 °C, where they differ by up to 2.99 eV, or 5% of its mean size.", "by_other_methods": {"about": "Enthalpy at 298 K, partly from measurement. The gases and the solid's free atoms are in each method, in Gaussians, with rev-vdW-DF2's vibrations. The atoms condense by their elements' measured enthalpies of sublimation (CRC Handbook, 2000), and a compound forms from its elements in rev-vdW-DF2. It has no spin–orbit coupling, whose lowering of a heavy atom would put deposition further downhill. No rate or simulation uses it. Against the tabulated enthalpies of 12 reductions of gaseous halides and oxides by H₂, the mean absolute error was 0.46 eV (20% of the mean size) in ωB97M-V, 0.55 (23%) in ωB97M(2) and 0.35 (15%) in CCSD(T). So ωB97M-V missed our pass mark (0.5 eV and 15%). On the 26 reactions by which the slabs' methods were checked, the mean absolute error was 0.72 eV (21% of the mean size) in ωB97M-V, 0.85 (25%) in ωB97M(2) and 0.32 (9.4%) in CCSD(T). On the 3 that burn ligands, the mean absolute error was 1.68 eV (2.7% of the mean size) in ωB97M-V, 1.68 (2.7%) in ωB97M(2) and 0.32 (2.1%) in CCSD(T) (on the 1 that gave a value). No scored case had Rh or Ir.", "enthalpy_at_25_°C_eV": {"CCSD(T)": -44.41, "ωB97M-V": -43.9, "ωB97M(2)": -44.65}}}, "doses": [{"dose": "Mo(PhEt)2", "sum": "Mo(PhEt)2(g) → Mo(s) + 10 H2(g) + 8 C2*", "steps": [{"step": "Mo(PhEt)2(g) → Mo(PhEt)2*", "rev-vdW-DF2": [-2.2, 0.0, 3.7, 3.6, 3.6], "r²SCAN+rVV10": [-2.51, 0.0, 3.7, 3.6, 3.6], "optB88-vdW": [-2.11, 0.0, 3.7, 3.6, 3.6], "RPBE": [0.21, 0.21, -3.6, -3.2, -2.9]}, {"step": "Mo(PhEt)2* → Mo(cyclo[C(CHCH3)CHCHCHCHCH])(PhEt)* + H*", "rev-vdW-DF2": [-3.53, 0.38, 10.5, 11.1, 11.5], "r²SCAN+rVV10": [-3.86, 0.4, 10.4, 10.9, 11.4], "optB88-vdW": [-3.21, 0.44, 9.9, 10.5, 11.0], "RPBE": [-2.18, 0.46, 9.7, 10.4, 10.9], "bonds_at_the_saddle": "C–H 1.47 Å", "log10_prefactor": 14.4}, {"step": "Mo(cyclo[C(CHCH3)CHCHCHCHCH])(PhEt)* → Mo(PhEt)* + cyclo[C(CHCH3)CHCHCHCHCH]*", "rev-vdW-DF2": [-0.51, 0.75, 4.5, 6.1, 7.2], "r²SCAN+rVV10": [-0.55, 0.85, 3.5, 5.2, 6.5], "optB88-vdW": [-0.59, 0.53, 6.9, 8.1, 8.9], "RPBE": [-0.69, 0.08, 11.6, 12.0, 12.2], "bonds_at_the_saddle": "Mo–C 2.95 Å", "log10_prefactor": 12.7}, {"step": "Mo(PhEt)* → Mo(cyclo[C(CHCH3)CHCHCHCHCH])* + H*", "rev-vdW-DF2": [-0.53, 0.46, 9.0, 9.6, 10.1], "r²SCAN+rVV10": [-0.67, 0.41, 9.6, 10.1, 10.5], "optB88-vdW": [-0.4, 0.55, 8.1, 8.9, 9.4], "RPBE": [-0.12, 0.72, 6.2, 7.3, 8.1], "bonds_at_the_saddle": "C–H 1.44 Å", "log10_prefactor": 13.7}, {"step": "Mo(cyclo[C(CHCH3)CHCHCHCHCH])* → Mo* + cyclo[C(CHCH3)CHCHCHCHCH]*", "rev-vdW-DF2": [-0.16, 0.58, 7.0, 8.1, 8.9], "r²SCAN+rVV10": [-0.16, 0.63, 6.5, 7.7, 8.5], "optB88-vdW": [-0.22, 0.49, 8.0, 8.9, 9.6], "RPBE": [-0.3, 0.49, 8.0, 8.9, 9.6], "bonds_at_the_saddle": "Mo–C 2.98 Å", "log10_prefactor": 13.2}, {"step": "cyclo[C(CHCH3)CHCHCHCHCH]* → cyclo[C(CHCH2)CHCHCHCHCH]* + H*", "times": "2", "rev-vdW-DF2": [-0.69, 0.33, 10.6, 11.0, 11.3], "r²SCAN+rVV10": [-0.75, 0.36, 10.3, 10.8, 11.1], "optB88-vdW": [-0.66, 0.39, 9.9, 10.5, 10.8], "RPBE": [-0.6, 0.41, 9.8, 10.3, 10.7], "bonds_at_the_saddle": "C–H 1.52 Å", "log10_prefactor": 13.9}, {"step": "cyclo[C(CHCH2)CHCHCHCHCH]* → cyclo[C(CHCH)CHCHCHCHCH]* + H*", "times": "2", "rev-vdW-DF2": [-0.29, 0.62, 7.9, 8.8, 9.5], "r²SCAN+rVV10": [-0.33, 0.67, 7.3, 8.4, 9.1], "optB88-vdW": [-0.23, 0.65, 7.5, 8.5, 9.3], "RPBE": [-0.22, 0.66, 7.4, 8.5, 9.2], "bonds_at_the_saddle": "C–H 1.67 Å", "log10_prefactor": 14.3}, {"step": "cyclo[C(CHCH)CHCHCHCHCH]* → cyclo[C(CCH)CHCHCHCHCH]* + H*", "times": "2", "rev-vdW-DF2": [-0.64, 0.48, 9.3, 10.0, 10.5], "r²SCAN+rVV10": [-0.74, 0.46, 9.4, 10.1, 10.6], "optB88-vdW": [-0.57, 0.56, 8.5, 9.3, 9.9], "RPBE": [-0.62, 0.51, 8.9, 9.7, 10.2], "bonds_at_the_saddle": "C–H 1.48 Å", "log10_prefactor": 14.2}, {"step": "cyclo[C(CCH)CHCHCHCHCH]* → cyclo[C(CCH)CCHCHCHCH]* + H*", "times": "2", "rev-vdW-DF2": [0.17, 1.01, 3.8, 5.4, 6.6], "r²SCAN+rVV10": [0.15, 1.07, 3.1, 4.9, 6.1], "optB88-vdW": [0.18, 1.07, 3.1, 4.9, 6.1], "RPBE": [0.2, 1.06, 3.2, 4.9, 6.2], "bonds_at_the_saddle": "C–H 1.57 Å", "log10_prefactor": 14.3}, {"step": "cyclo[C(CCH)CCHCHCHCH]* → cyclo[C(C)CCHCHCHCH]* + CH*", "times": "2", "rev-vdW-DF2": [-0.04, 1.12, 1.8, 3.8, 5.2], "r²SCAN+rVV10": [-0.11, 1.16, 1.3, 3.4, 4.8], "optB88-vdW": [-0.08, 1.12, 1.8, 3.8, 5.2], "RPBE": [-0.06, 1.15, 1.5, 3.5, 5.0], "bonds_at_the_saddle": "C–C 2.04 Å", "log10_prefactor": 13.6}, {"step": "cyclo[C(C)CCHCHCHCH]* → CCHCHCHCHCC*", "times": "2", "rev-vdW-DF2": [-0.69, 0.92, 3.9, 5.6, 6.7], "r²SCAN+rVV10": [-0.86, 0.89, 4.2, 5.8, 6.9], "optB88-vdW": [-0.68, 0.97, 3.3, 5.1, 6.3], "RPBE": [-0.73, 0.92, 3.9, 5.5, 6.7], "bonds_at_the_saddle": "C–C 1.89 Å", "log10_prefactor": 13.6}, {"step": "CCHCHCHCHCC* → CCHCHCCHCC* + H*", "times": "2", "rev-vdW-DF2": [-0.28, 0.6, 8.3, 9.2, 9.9], "r²SCAN+rVV10": [-0.36, 0.61, 8.2, 9.1, 9.8], "optB88-vdW": [-0.27, 0.66, 7.6, 8.6, 9.4], "RPBE": [-0.26, 0.65, 7.7, 8.8, 9.5], "bonds_at_the_saddle": "C–H 1.61 Å", "log10_prefactor": 14.4}, {"step": "CCHCHCCHCC* → CHCCHCC* + CHC*", "times": "2", "rev-vdW-DF2": [-0.62, 0.95, 4.0, 5.6, 6.7], "r²SCAN+rVV10": [-0.67, 0.96, 3.9, 5.5, 6.6], "optB88-vdW": [-0.53, 1.09, 2.5, 4.4, 5.7], "RPBE": [-0.6, 1.09, 2.5, 4.3, 5.6], "bonds_at_the_saddle": "C–C 1.80 Å", "log10_prefactor": 13.9}, {"step": "CHCCHCC* → CHCCH* + C2*", "times": "2", "rev-vdW-DF2": [-0.47, 0.92, 3.7, 5.3, 6.5], "r²SCAN+rVV10": [-0.61, 0.87, 4.2, 5.7, 6.8], "optB88-vdW": [-0.46, 0.97, 3.2, 4.9, 6.1], "RPBE": [-0.43, 1.02, 2.7, 4.5, 5.7], "bonds_at_the_saddle": "C–C 2.06 Å", "log10_prefactor": 13.4}, {"step": "CHCCH* → CHC* + CH*", "times": "2", "rev-vdW-DF2": [-0.78, 0.51, 7.9, 8.9, 9.5], "r²SCAN+rVV10": [-0.92, 0.51, 8.0, 8.9, 9.6], "optB88-vdW": [-0.83, 0.51, 8.0, 9.0, 9.6], "RPBE": [-0.83, 0.5, 8.1, 9.0, 9.6], "bonds_at_the_saddle": "C–C 1.96 Å", "log10_prefactor": 13.4}, {"step": "CHC* → C2* + H*", "times": "4", "rev-vdW-DF2": [-0.15, 1.0, 3.8, 5.5, 6.6], "r²SCAN+rVV10": [-0.21, 1.02, 3.6, 5.3, 6.5], "optB88-vdW": [-0.14, 1.05, 3.3, 5.1, 6.3], "RPBE": [-0.1, 1.05, 3.3, 5.0, 6.3], "bonds_at_the_saddle": "C–H 1.39 Å", "log10_prefactor": 14.3}, {"step": "CH* → C* + H*", "times": "4", "rev-vdW-DF2": [-0.01, 1.11, 2.3, 4.2, 5.5], "r²SCAN+rVV10": [-0.03, 1.18, 1.5, 3.5, 4.9], "optB88-vdW": [0.04, 1.17, 1.6, 3.6, 5.0], "RPBE": [0.16, 1.24, 0.9, 3.0, 4.5], "bonds_at_the_saddle": "C–H 1.53 Å", "log10_prefactor": 13.9}, {"step": "2 C* → C2*", "times": "2", "rev-vdW-DF2": [-0.13, 1.65, -4.3, -1.3, 0.9], "r²SCAN+rVV10": [-0.1, 1.72, -5.0, -1.9, 0.4], "optB88-vdW": [-0.21, 1.57, -3.5, -0.6, 1.4], "RPBE": [-0.35, 1.39, -1.5, 1.1, 2.8], "bonds_at_the_saddle": "C–C 2.06 Å", "log10_prefactor": 13.2}, {"step": "2 H* → H2*, with no saddle by assumption", "times": "10", "note": "Many starts of H2* fell apart as they relaxed on the learned potential PET-MAD, so the simulation lets it split and rejoin with no saddle, beside any path that has one. DFT didn't test that.", "reaction_energy_eV": {"rev-vdW-DF2": 1.01, "r²SCAN+rVV10": 1.13, "optB88-vdW": 0.99, "RPBE": 0.95}}, {"step": "H2* → H2(g)", "times": "10", "rev-vdW-DF2": [0.4, 0.4, 10.5, 11.1, 11.6], "r²SCAN+rVV10": [0.49, 0.49, 9.5, 10.3, 10.9], "optB88-vdW": [0.35, 0.35, 11.0, 11.6, 11.9], "RPBE": [0.21, 0.21, 12.6, 12.8, 13.0], "log10_prefactor": 14.7}, {"step": "Mo* → Mo(s)", "reaction_energy_eV": {"rev-vdW-DF2": -1.12, "r²SCAN+rVV10": -1.18, "optB88-vdW": -1.03, "RPBE": -0.99}}]}, {"dose": "H2O2", "sum": "16 H2O2(g) + 8 C2* → 16 CO2(g) + 16 H2(g)", "steps": [{"step": "H2O2(g) → 2 OH*", "times": "16", "note": "No minimum was found for H2O2*, whose pieces stand for it.", "rev-vdW-DF2": [-6.26, 0.0, 5.1, 5.1, 5.1], "r²SCAN+rVV10": [-6.75, 0.0, 5.1, 5.1, 5.1], "optB88-vdW": [-6.33, 0.0, 5.1, 5.1, 5.1], "RPBE": [-5.25, 0.0, 5.1, 5.1, 5.1]}, {"step": "OH* → H* + O*", "times": "32", "rev-vdW-DF2": [-1.12, 0.65, 8.0, 8.9, 9.6], "r²SCAN+rVV10": [-1.17, 0.69, 7.6, 8.6, 9.3], "optB88-vdW": [-1.12, 0.7, 7.4, 8.5, 9.2], "RPBE": [-1.11, 0.64, 8.1, 9.0, 9.7], "bonds_at_the_saddle": "O–H 1.16 Å", "log10_prefactor": 14.6}, {"step": "C2* + O* → CCO*", "times": "8", "rev-vdW-DF2": [2.17, 2.7, -15.2, -10.2, -6.7], "r²SCAN+rVV10": [2.36, 2.87, -17.0, -11.7, -8.0], "optB88-vdW": [2.22, 2.74, -15.7, -10.6, -7.0], "RPBE": [1.98, 2.7, -15.2, -10.2, -6.7], "bonds_at_the_saddle": "C–O 1.58 Å", "log10_prefactor": 13.5}, {"step": "CCO* → CO* + C*", "times": "8", "rev-vdW-DF2": [-0.3, 0.84, 4.9, 6.4, 7.5], "r²SCAN+rVV10": [-0.37, 0.89, 4.4, 6.1, 7.2], "optB88-vdW": [-0.3, 0.79, 5.4, 6.9, 7.9], "RPBE": [-0.23, 0.64, 7.0, 8.2, 9.1], "bonds_at_the_saddle": "C–C 1.78 Å", "log10_prefactor": 13.9}, {"step": "C* + O* → CO*", "times": "8", "rev-vdW-DF2": [1.73, 2.56, -13.8, -9.0, -5.7], "r²SCAN+rVV10": [1.88, 2.79, -16.1, -11.0, -7.4], "optB88-vdW": [1.71, 2.54, -13.5, -8.8, -5.5], "RPBE": [1.4, 2.42, -12.3, -7.8, -4.7], "bonds_at_the_saddle": "C–O 1.88 Å", "log10_prefactor": 13.5}, {"step": "CO* + O* → CO2*", "times": "16", "rev-vdW-DF2": [1.47, 1.74, -5.9, -2.7, -0.4], "r²SCAN+rVV10": [1.56, 1.86, -7.2, -3.8, -1.3], "optB88-vdW": [1.51, 1.76, -6.1, -2.8, -0.5], "RPBE": [1.58, 1.77, -6.2, -2.9, -0.6], "bonds_at_the_saddle": "C–O 1.66 Å", "log10_prefactor": 12.6}, {"step": "CO2* → CO2(g)", "times": "16", "rev-vdW-DF2": [1.55, 1.55, 0.1, 3.0, 5.0], "r²SCAN+rVV10": [1.77, 1.77, -2.2, 1.0, 3.3], "optB88-vdW": [1.54, 1.54, 0.2, 3.1, 5.1], "RPBE": [0.58, 0.58, 10.5, 11.6, 12.3], "log10_prefactor": 16.7}, {"step": "2 H* → H2*, with no saddle by assumption", "times": "16", "values": "as above"}, {"step": "H2* → H2(g)", "times": "16", "values": "as above"}]}]}, "competing_reactions": {"fastest_steps_of_each_reactant_and_ligand": {"Mo(PhEt)2*": [{"step": "Mo(PhEt)2* → Mo(cyclo[C(CHCH3)CHCHCHCHCH])(PhEt)* + H*", "values": "as above"}, {"step": "Mo(PhEt)2* → Mo(PhEt)* + PhEt*", "note": "Its top isn't a converged saddle, but is held where a learned potential's was.", "rev-vdW-DF2": [-3.34, 1.6, 3.4, 4.7], "r²SCAN+rVV10": [-3.56, 1.04, 2.1, 3.8, 5.1], "optB88-vdW": [-3.21, 1.09, 1.4, 3.3, 4.6], "RPBE": [-2.56, 1.12, 1.1, 3.1, 4.4], "log10_prefactor": 12.9}, {"step": "Mo(PhEt)2* + O* → Mo(cyclo[C(CHCH3)CHCHCHCHCH])(PhEt)* + OH*", "rev-vdW-DF2": [-2.42, 1.31, 0.2, 2.4, 4.0], "r²SCAN+rVV10": [-2.69, 1.37, -0.5, 1.9, 3.6], "optB88-vdW": [-2.09, 1.42, -0.9, 1.5, 3.2], "RPBE": [-1.07, 1.42, -0.9, 1.5, 3.2], "bonds_at_the_saddle": "C–H 1.47 Å, H–O 1.20 Å", "log10_prefactor": 14.0}, {"step": "Mo(PhEt)2* → Mo(PhEt)2(g)", "rev-vdW-DF2": [2.2, 2.2, -5.5, -1.3, 1.5], "r²SCAN+rVV10": [2.51, 2.51, -8.9, -4.1, -0.8], "optB88-vdW": [2.11, 2.11, -4.5, -0.5, 2.2], "RPBE": [-0.21, 0.0, 13.0, 13.1, 13.1], "log10_prefactor": 18.0}], "PhEt*": [{"step": "PhEt* → cyclo[C(CHCH3)CHCHCHCHCH]* + H*", "rev-vdW-DF2": [-0.7, 0.19, 11.7, 11.8, 12.0], "r²SCAN+rVV10": [-0.85, 0.17, 11.9, 12.0, 12.1], "optB88-vdW": [-0.59, 0.24, 11.2, 11.4, 11.6], "RPBE": [-0.3, 0.37, 9.7, 10.3, 10.6], "bonds_at_the_saddle": "C–H 1.47 Å", "log10_prefactor": 13.5}, {"step": "PhEt* + O* → cyclo[C(CHCH3)CHCHCHCHCH]* + OH*", "rev-vdW-DF2": [0.41, 1.22, 0.4, 2.4, 3.9], "r²SCAN+rVV10": [0.32, 1.23, 0.3, 2.4, 3.8], "optB88-vdW": [0.53, 1.3, -0.5, 1.7, 3.3], "RPBE": [0.8, 1.5, -2.6, 0.0, 1.8], "bonds_at_the_saddle": "C–H 1.48 Å, H–O 1.20 Å", "log10_prefactor": 13.1}, {"step": "PhEt* → PhEt(g)", "rev-vdW-DF2": [2.65, 2.65, -10.4, -5.4, -2.0], "r²SCAN+rVV10": [2.95, 2.95, -13.6, -8.0, -4.2], "optB88-vdW": [2.48, 2.48, -8.6, -3.9, -0.7], "RPBE": [0.8, 0.8, 9.3, 10.8, 11.9], "log10_prefactor": 17.9}]}, "the_precursor_alone": {"about": "One dose and purge of the precursor on the clean face at 400 °C, in rev-vdW-DF2's simulation.", "gases_given_off_less_taken_up_per_nm2": {"H2(g)": 9.1, "Mo(PhEt)2(g)": -0.94, "cyclo[C(CCH)CHCHCHCHCH](g)": 0.095}, "left_on_each_nm2": {"C2*": 6.7, "C*": 0.86}, "one_of_its_routes": "Mo(PhEt)2(g) → Mo(s) + 10 H2(g) + 8 C2*", "steps": [{"step": "Mo(PhEt)2(g) → Mo(PhEt)2*", "values": "as above"}, {"step": "Mo(PhEt)2* → Mo(cyclo[C(CHCH3)CHCHCHCHCH])(PhEt)* + H*", "values": "as above"}, {"step": "Mo(cyclo[C(CHCH3)CHCHCHCHCH])(PhEt)* → Mo(PhEt)* + cyclo[C(CHCH3)CHCHCHCHCH]*", "values": "as above"}, {"step": "Mo(PhEt)* → Mo(cyclo[C(CHCH3)CHCHCHCHCH])* + H*", "values": "as above"}, {"step": "Mo(cyclo[C(CHCH3)CHCHCHCHCH])* → Mo* + cyclo[C(CHCH3)CHCHCHCHCH]*", "values": "as above"}, {"step": "cyclo[C(CHCH3)CHCHCHCHCH]* → cyclo[C(CHCH2)CHCHCHCHCH]* + H*", "times": "2", "values": "as above"}, {"step": "cyclo[C(CHCH2)CHCHCHCHCH]* → cyclo[C(CHCH)CHCHCHCHCH]* + H*", "times": "2", "values": "as above"}, {"step": "cyclo[C(CHCH)CHCHCHCHCH]* → cyclo[C(CCH)CHCHCHCHCH]* + H*", "times": "2", "values": "as above"}, {"step": "cyclo[C(CCH)CHCHCHCHCH]* → cyclo[C(CCH)CCHCHCHCH]* + H*", "times": "2", "values": "as above"}, {"step": "cyclo[C(CCH)CCHCHCHCH]* → cyclo[C(C)CCHCHCHCH]* + CH*", "times": "2", "values": "as above"}, {"step": "cyclo[C(C)CCHCHCHCH]* → CCHCHCHCHCC*", "times": "2", "values": "as above"}, {"step": "CCHCHCHCHCC* → CCHCHCCHCC* + H*", "times": "2", "values": "as above"}, {"step": "CCHCHCCHCC* → CHCCHCC* + CHC*", "times": "2", "values": "as above"}, {"step": "CHCCHCC* → CHCCH* + C2*", "times": "2", "values": "as above"}, {"step": "CHCCH* → CHC* + CH*", "times": "2", "values": "as above"}, {"step": "CHC* → C2* + H*", "times": "4", "values": "as above"}, {"step": "CH* → C* + H*", "times": "4", "values": "as above"}, {"step": "2 C* → C2*", "times": "2", "values": "as above"}, {"step": "2 H* → H2*, with no saddle by assumption", "times": "10", "values": "as above"}, {"step": "H2* → H2(g)", "times": "10", "values": "as above"}, {"step": "Mo* → Mo(s)", "values": "as above"}]}, "by_thermodynamics": {"about": "Each reactant's most favourable overall reaction by itself or with the film, whatever its rate, among the calculated solids and this network's gases, by rev-vdW-DF2's free energy at 300 °C.", "Mo(PhEt)2": {"reaction": "31 Mo(s) + Mo(PhEt)2(g) → 16 Mo2C(s) + 10 H2(g)", "electronic energy, and free energy at 200, 300 and 400 °C with each gas at 1 bar, in eV": {"rev-vdW-DF2": [-8.81, -16.41, -17.45, -18.54], "r²SCAN+rVV10": [-7.02, -14.62, -15.66, -16.75], "optB88-vdW": [-8.04, -15.63, -16.67, -17.76], "RPBE": [-4.61, -12.21, -13.25, -14.34]}, "agreement": "The functionals agree on the sign at 300 °C, where they differ by up to 4.20 eV, or 27% of its mean size."}, "H2O2": {"reaction": "Mo(s) + H2O2(g) → MoO2(s) + H2(g)", "electronic energy, and free energy at 200, 300 and 400 °C with each gas at 1 bar, in eV": {"rev-vdW-DF2": [-4.86, -4.71, -4.64, -4.57], "r²SCAN+rVV10": [-5.14, -4.99, -4.92, -4.85], "optB88-vdW": [-5.19, -5.03, -4.96, -4.9], "RPBE": [-3.96, -3.8, -3.73, -3.66]}, "agreement": "The functionals agree on the sign at 300 °C, where they differ by up to 1.23 eV, or 27% of its mean size."}}, "decomposition_in_the_gas": {"method": "Single points in Gaussian bases in our DFT code, on PBE0-D3(BJ) structures, for the single steps that a search with the learned potential OrbMol-v2 found likeliest. Saddles have transition-state theory's rates, and bonds that break without one a ceiling, from rejoining at every collision. The rates are for 10 Pa of the vapour in 100 Pa of N2, and are forward ones alone, so less is lost where the products rejoin. Surfaces, chains and routes of several steps aren't counted, and can be far faster. Against 5 measured rates of silanes' and aluminium alkyls' eliminations at high pressure, the rates were off by a mean factor of 18.1 in ωB97M-V, 19.8 in PBE0-D3(BJ) and 86.0 in r²SCAN-D4. As free-energy barriers, in ωB97M-V, 8 differences between them of over 0.2 eV (0.68 on average) were 29% off, and 100% had the right sign. So ωB97M-V missed our pass mark (tenfold, with differences under 50% off and 85% right in sign). No transition metal's rate was checked, nor the slowing at low pressure. These rates aren't in the simulation.", "Mo(PhEt)2": {"fastest_at_400_°C": "Mo(PhEt)2 → Mo(cyclo[C(CH2)CHCHCHCHCH])(PhEt) + CH3", "log10 of a ceiling on the calculated channels' forward rate per second at 200, 300 and 400 °C": {"ωB97M-V": [-14.9, -8.8, -4.5], "PBE0-D3(BJ)": [-14.3, -8.4, -4.2], "r²SCAN-D4": [-11.4, -6.0, -2.1], "ωB97M(2)": [-17.5, -11.0, -6.4]}}, "H2O2": {"fastest_at_400_°C": "H2O2 → 2 OH", "doubts": ["The total lacks H2O2 → H2 + O2, which has no rate but may be faster."], "log10 of a ceiling on the calculated channels' forward rate per second at 200, 300 and 400 °C": {"ωB97M-V": [-11.9, -8.1, -5.5], "PBE0-D3(BJ)": [-11.1, -7.5, -4.9], "r²SCAN-D4": [-10.5, -7.0, -4.5], "ωB97M(2)": [-12.1, -8.3, -5.6], "CCSD(T)": [-11.5, -7.8, -5.2]}}}}, "simulated_growth": {"about": "Simulated every 25 °C. Growth is the metal's atoms a nm² in the last cycle, and counts from 0.15. It's unlimited, as in chemical vapour deposition, if it's over 30 or if a dose of the precursor by itself still deposits over a quarter as much after 200 to 1,900 s of it, on the shared steps, which lack any traps or routes that this cycle's add. That deposit may then still be changing, by tenfold or more. What one reactant deposits otherwise is named at about that share, and etching is a net loss of the metal. Such rates assume an endless supply of gas. Self-limited growth needn't be saturated, since the cycle may clear the residues that stop a reactant by itself. A window is where growth is self-limited, the metal's share of the deposit is within 9 at.% of the film's, the precursor doesn't go on depositing with its residues, and no foreign solid is named. One is named only if it's favoured at the end of every dose (in unlimited growth, of the precursor's), among the elements and the incomplete set of compounds, nearly all binary, that were calculated. The face also has to hold over one atom a nm² of each of its foreign elements, even if only in whole ligands, so a solid may be favoured within a window too. Of several, the one that gains most for each of its atoms is named, though another may be more stable. All four functionals put every checked deposition from a halide, a carbonyl or RuO4 too far uphill, by about half of its enthalpy's mean size, so a lack of growth, or etching, may be false even where they agree.", "doubt": "The precursor's carbon has no sink in the model's main runs, so any that stays shuts the face, and limits the growth by assumption. A lack of deposition by the precursor alone, or a window's upper end, is therefore no sign that it's stable. In the other limit, if its carbon can also become graphite with no barrier, which may be too easy, the precursor alone first goes on depositing at 200 °C in rev-vdW-DF2. Only bare C atoms and chains become graphite, so any other fragments can jam the face, and delay that by over 100 K. Near or below the simulated amounts of O*, DFT's layers rebuild the face or react, so their saturation is unsure, and a real face may go on reacting. Whether rev-vdW-DF2 has a window rests on which adsorbates are assumed to crowd each other.", "rev-vdW-DF2": {"outcomes": {"50 to 325 °C": "no growth of Mo, with solid MoO2 favoured", "350 °C": "self-limited growth, with solid MoO2 favoured", "375 to 650 °C": "self-limited growth"}, "°C": [100, 150, 200, 250, 300, 350, 400], "Mo in a cycle": [0, 0, 0, 0, 0, 1.0, 1.1], "Mo from the precursor alone, with no sink for its carbon": [0, 0, 0, 0, 0, 0, 0], "Mo from the precursor alone, if its residues can form solids, and its carbon graphite, with no barrier": [0, 0, 0.9, 5.1, 77, 740, 2900], "earlier_cycles_that_did_grow_where_the_last_doesn't,_if_ten_or_more": {"325 °C": 19}, "C left in broken ligands by its first dose": [19, 19, 19, 18, 14, 14, 14], "at_325_°C_where_the_cycles_give_no_growth": {"left_on_each_nm2": {"O*": 16, "MoO(PhEt)*": 1.8}}}, "r²SCAN+rVV10": {"outcomes": {"50 to 350 °C": "no growth of Mo, with solid MoO2 favoured", "375 to 400 °C": "self-limited growth, with solid MoO2 favoured", "425 to 650 °C": "self-limited growth"}, "°C": [100, 150, 200, 250, 300, 350, 400], "Mo in a cycle": [0, 0, 0, 0, 0, 0, 1.0], "Mo from the precursor alone, with no sink for its carbon": [0, 0, 0, 0, 0, 0, 0], "Mo from the precursor alone, if its residues can form solids, and its carbon graphite, with no barrier": [0, 0, 0.012, 1.3, 8.1, 100, 700], "C left in broken ligands by its first dose": [20, 20, 20, 20, 18, 14, 14], "at_350_°C_where_the_cycles_give_no_growth": {"left_on_each_nm2": {"O*": 16, "MoO(PhEt)*": 1.8}, "most_limiting_step": "The face is still slowly filling with C, of which the doses remove less than they bring."}}, "optB88-vdW": {"outcomes": {"50 to 325 °C": "no growth of Mo, with solid MoO2 favoured", "350 to 375 °C": "self-limited growth, with solid MoO2 favoured", "400 to 650 °C": "self-limited growth"}, "°C": [100, 150, 200, 250, 300, 350, 400], "Mo in a cycle": [0, 0, 0, 0, 0, 1.1, 1.2], "Mo from the precursor alone, with no sink for its carbon": [0, 0, 0, 0, 0, 0, 0], "Mo from the precursor alone, if its residues can form solids, and its carbon graphite, with no barrier": [0, 0, 1.1, 6.1, 95, 870, 2900], "earlier_cycles_that_did_grow_where_the_last_doesn't,_if_ten_or_more": {"325 °C": 25}, "C left in broken ligands by its first dose": [19, 19, 19, 16, 14, 14, 14], "at_325_°C_where_the_cycles_give_no_growth": {"left_on_each_nm2": {"O*": 16, "MoO(PhEt)*": 1.8}}}, "RPBE": {"outcomes": {"50 to 625 °C": "no growth of Mo, with solid Mo4O11 favoured", "650 °C": "no growth of Mo"}, "°C": [100, 150, 200, 250, 300, 350, 400], "Mo in a cycle": [0, 0, 0, 0, 0, 0, 0], "Mo from the precursor alone, with no sink for its carbon": [0, 0, 0, 0, 0, 0, 0], "Mo from the precursor alone, if its residues can form solids, and its carbon graphite, with no barrier": [0, 0, 0, 0, 0, 0, 0], "C left in broken ligands by its first dose": [0, 0, 0, 0, 0, 0, 0], "at_400_°C_where_the_cycles_give_no_growth": {"left_on_each_nm2": {"O*": 14}, "most_limiting_step": "Mo(PhEt)2* → Mo(cyclo[C(CHCH3)CHCHCHCHCH])(PhEt)* + H*, in the dose and purge of Mo(PhEt)2. Its barrier on the bare face is 0.46 eV. Made ten times faster both ways, it raises the growth a few cycles later from 3.9e-07 to 0.0022, the most of 47 tried that pile up no residue. Over the last 20 of 200 more cycles the mean growth is 0.0021 with that haste, and 4.8e-07 without."}}, "rev-vdW-DF2, if every adsorbate crowds every other": {"50 to 575 °C": "no growth of Mo, with solid MoO2 favoured", "600 to 650 °C": "no growth of Mo, with solid MoO2 favoured; the precursor by itself deposits more if its residues can form MoC"}}, "one_simulated_cycle": {"about": "Cycle 3 of rev-vdW-DF2's simulation at 400 °C, on each nm². Only the largest amounts are given.", "doses": [{"dose": "Mo(PhEt)2", "gases_given_off_less_taken_up": {"H2(g)": 9.2, "Mo(PhEt)2(g)": -1.1, "CO(g)": 0.77, "CO2(g)": 0.19, "PhEt(g)": 0.17, "cyclo[C(CHCH2)CHCHCHCHCH](g)": 0.081, "cyclo[C(CCH)CHCHCHCHCH](g)": 0.021}, "left_after_its_purge": {"O*": 14, "C2*": 6.1, "C*": 1.4}}, {"dose": "H2O2", "gases_given_off_less_taken_up": {"H2O2(g)": -410, "O2(g)": 360, "H2(g)": 340, "H2O(g)": 73, "CO2(g)": 14}, "left_after_its_purge": {"O*": 15}}]}, "simulated_window_up_to_400_°C": {"rev-vdW-DF2": "375 to 400 °C", "r²SCAN+rVV10": "none", "optB88-vdW": "400 °C", "RPBE": "none", "agreement": "The functionals disagree on whether there is one.", "rev-vdW-DF2, if every adsorbate crowds every other": "none", "what the precursor's own deposition leaves of each window if its carbon can also become graphite with no barrier": {"rev-vdW-DF2": "none", "optB88-vdW": "none"}, "caveat": "Within rev-vdW-DF2's window, a long dose of the precursor by itself favours solid C. It might go on decomposing on that solid, which the model can't show, so a real window may end far lower.", "solids_within_a_cycle": "At 400 °C rev-vdW-DF2 favours solid MoC after Mo(PhEt)2, by 0.37 eV an atom; and MoO2 after H2O2, by 1.44 eV an atom. The model keeps such atoms on top, for another dose to remove, so a real film may be less pure, or that solid.", "self-limited growth, without the window's other conditions": {"rev-vdW-DF2": "350 to 400 °C", "r²SCAN+rVV10": "375 to 400 °C", "optB88-vdW": "350 to 400 °C", "RPBE": "none"}}}